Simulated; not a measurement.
{"formula": "Ca2N2Se", "space_group": "P-1", "property": "electronic permittivity and Born charges", "method": {"name": "HSE06 perturbation theory, with the ions held, on the structure from r²SCAN, in its magnetic order", "program": "dft", "known_error": "In our tests of HSE06 on 15 magnetic insulators, beside four in which it gave no value or didn't finish, the electronic permittivity was typically 6% from the measured one, and no crystal's mean error was much over 10%, except in two compounds of Eu, whose values were 20 and 51% too high."}, "notes": ["The indices and the reflectance, at normal incidence, hold well below the gap and above the vibrations, and the polarisability is by Clausius and Mossotti's relation. A single permittivity is a mean over directions, and the single index and the reflectance follow from the mean electronic permittivity. The principal indices are listed lowest first, and the birefringence is their spread.", "Tensors have x along a and y in the plane of a and b, and a Born tensor is that of the atom at its site's listed position, with a row for each direction of the field. An element's sites are numbered in the structure's order.", "The structure's stability wasn't tested in HSE06.", "The remaining notes are on the crystal's structure and ground state.", "Where the moments lie on non-metals, the gap in r²SCAN can be far narrower than a hybrid functional's.", "r²SCAN can choose the wrong magnetic order, or give one to a crystal that really has none."], "caution": "Some of these results are doubtful; see the notes after them.", "structure": {"cell": {"a": 4.012, "b": 6.845, "c": 7.146, "alpha": 78.82, "beta": 88.46, "gamma": 74.44}, "sites": [["Ca", "2i", 0.0577, 0.2789, 0.3682], ["Ca", "2i", 0.3272, 0.7374, 0.1178], ["N", "2i", 0.136, 0.4557, 0.9638], ["N", "2i", 0.4039, 0.5042, 0.4296], ["Se", "2i", 0.2886, 0.0021, 0.7418]], "relaxed_in": "r²SCAN", "starting_structure": "a calculated one from the Alexandria database"}, "values": {"electronic_permittivity": 5.47, "refractive_index": 2.34, "principal_refractive_indices": [2.148, 2.317, 2.535], "birefringence": 0.387, "reflectance_below_the_gap": 0.161, "electronic_polarisability_Å3_per_formula_unit": 13.2, "electronic_permittivity_tensor": [[6.21, -0.4, -0.26], [-0.4, 4.83, 0.35], [-0.26, 0.35, 5.37]], "born_charges_e": [{"site": "Ca1", "mean": 2.38, "tensor": [[2.38, 0.03, -0.17], [-0.02, 2.43, -0.06], [0.07, 0.05, 2.34]]}, {"site": "Ca2", "mean": 2.43, "tensor": [[2.51, -0.13, 0.2], [-0.06, 2.44, 0.11], [-0.15, 0.09, 2.35]]}, {"site": "N1", "mean": -1.36, "tensor": [[-1.4, 0.02, -0.12], [0.03, -1.38, 0.02], [0.13, -0.08, -1.29]]}, {"site": "N2", "mean": -1.33, "tensor": [[-1.32, 0.02, 0.15], [0.02, -1.46, -0.01], [-0.01, 0.05, -1.22]]}, {"site": "Se", "mean": -2.13, "tensor": [[-2.17, 0.05, -0.07], [0.03, -2.03, -0.06], [-0.05, -0.12, -2.18]]}]}, "ground_state": {"method": "r²SCAN", "program": "dft", "energy_above_hull_meV_per_atom": 45, "magnetic_order": "antiferromagnetic"}, "notes_on_the_results": {"notes": ["Where the gap without exact exchange is narrow or closed, as it is here, HSE06's electronic permittivity can be far off.", "The remaining notes are on the crystal's structure and ground state.", "The crystal's relaxation began in space group C2/c with 10 atoms in the primitive cell, and didn't keep that symmetry."]}, "run_times": {"this_property": ["HSE06 single point (20 atoms, 36 k-points, spin-polarised): 95 s on 16 vCPUs (Intel Xeon).", "HSE06 DFPT permittivity and Born charges with their ground state (20 atoms, 36 k-points, further k-points of its own for the field's response, spin-polarised): 28 min on 32 vCPUs (Intel Xeon).", "Together these used 15 vCPU-hours."]}}